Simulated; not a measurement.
{"formula": "Zr6Pt7Al16", "space_group": "Fm-3m", "property": "surface energy and work function", "of": {"face": "(1 0 0)", "terminations": ["4 Al, with Zr at 0.25 Å beneath it as cut", "4 Al, with Zr4Pt3 at 1.48 Å beneath it as cut"]}, "method": {"name": "r²SCAN on a slab", "program": "dft", "known_error": "In our r²SCAN tests, work functions were 0.2 eV too low on average and up to 0.7 (37 faces of 16 crystals), and five elements' mean surface energies within 21% of measurement; compounds' are untested."}, "notes": ["The surface stress is rough: in our test on one face of a metal, it went from 0.8 to 1.9 N/m with the mesh and the thickness.", "The cut breaks 15.7 Al–Al (2.76 Å), 15.7 Pt–Al (2.52 to 2.71 Å), 15.7 Zr–Al (2.91 to 3.18 Å), 5.2 Zr–Pt (3.19 Å) and 5.2 Zr–Zr (3.25 Å) bonds per nm², for the two new faces together.", "The slab's two sides differ, so its energy and stress are their means, and any pair of numbers is in the order of the terminations.", "The slab is bare and stoichiometric. A learned potential (PET-OMat) chose its cut and starting positions, from which r²SCAN relaxed it, with its middle held. A reconstruction may have been missed, and no other thickness was tried.", "The values leave out spin–orbit coupling."], "structure": {"cell": {"a": 12.353}, "sites": [["Zr", "24e", 0.3137, 0, 0], ["Pt", "4a", 0, 0, 0], ["Pt", "24d", 0, 0.25, 0.25], ["Al", "32f", 0.1202, 0.1202, 0.1202], ["Al", "32f", 0.3341, 0.3341, 0.3341]], "relaxed_in": "r²SCAN", "starting_structure": "a calculated one from the Materials Project", "slab": {"atoms": 58, "thickness_A": 12.4, "surface_cell": {"a": 8.74, "b": 8.74, "gamma": 90.0}}}, "values": {"mean_surface_energy_J_per_m2": 1.93, "work_function_eV": [4.34, 4.25], "mean_tensile_surface_stress_averaged_over_directions_N_per_m": 0.6, "outer_atoms_move_out_from_slab_middle_A": [{"Al": -0.05}, {"Al": -0.24}]}, "ground_state": {"method": "r²SCAN", "program": "dft", "energy_above_hull_meV_per_atom": 0, "magnetic_order": "none"}, "run_times": {"this_property": ["The learned potential PET-OMat, first guess at the structure, which DFT may not use (29 atoms): 10 s on 4 vCPUs (AMD EPYC).", "The learned potential PET-OMat, screening and relaxations of candidate slabs, 4 runs: from 50 s (at most 112 atoms, 1 face) to 2.7 min (at most 200 atoms, 3 faces) on 16 vCPUs, summing to 5.8 min.", "r²SCAN relaxation in a fixed cell, 3 runs (cell with vacuum): from 53 s (58 atoms, 25 k-points, 5 steps) to 2.0 min (87 atoms, 15 k-points, 6 steps) on 16 vCPUs (AMD EPYC), summing to 4.0 min.", "r²SCAN single point, 6 runs: from 46 s (58 atoms, 49 k-points, cell with vacuum) to 1.7 min (87 atoms, 35 k-points, cell with vacuum) on 16 vCPUs (AMD EPYC), summing to 6.3 min.", "Together these used 4.3 vCPU-hours.", "These runs were for 3 cuts of its faces together."]}}